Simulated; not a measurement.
{"formula": "Fe3Al2Si3O12", "space_group": "Ia-3d", "property": "the elastic constants, and the bulk, shear and Young's moduli", "method": {"name": "small strains, starting from the crystal as relaxed in r²SCAN+D4", "program": "our DFT code", "run_in": "r²SCAN+D4", "as_run": ["Our DFT code strained the relaxed crystal, in r²SCAN+D4."], "in_general": "The cell is strained slightly along each independent direction, its atoms are relaxed, and the elastic constants are read from the stresses, in the ground state's own method and magnetic order. The moduli are Hill's means for a dense polycrystal at 0 K. They say how a perfect crystal gives at first, and nothing of when it yields or breaks. Our DFT code, VASP or ABINIT gives the forces and stresses, and our own scripts fit the constants to them. Outside our DFT code they also relax the atoms, and they correct VASP's stress for its cutoff."}, "notes": ["Our DFT code strained the relaxed crystal, in r²SCAN+D4."], "caution": "Some of these results are doubtful; see the notes after them.", "structure": {"cell": {"a": 11.484}, "sites": [["Fe", "24c", 0.125, 0, 0.25], ["Al", "16a", 0, 0, 0], ["Si", "24d", 0.375, 0, 0.25], ["O", "96h", 0.0341, 0.0496, 0.6526]], "relaxed_in": "r²SCAN+D4", "starting_structure": "a measured one from the Crystallography Open Database"}, "values": {"bulk_modulus_in_GPa": null, "shear_modulus_in_GPa": null, "Young's_modulus_in_GPa": null}, "notes_on_the_results": {"notes": ["Stiffness: no reliable result. A strained cell lies 0.3 meV per atom lower than it would if its stress were linear in the strain, so the stresses give no reliable elastic constants. That can happen where a strain lets an open shell's orbitals or spins settle into another state, or where the crystal is near an instability.", "A linear fit to the stresses all the same gives, in GPa, C₁₁ = 316, C₁₂ = 117, C₄₄ = 91.7 (atoms relaxed under strains of about 1%, averaged over magnetic domains). Hill's mean of those gives a bulk modulus of 184 GPa and a shear modulus of 94.7 GPa. These numbers may be far off, and don't count as results."], "on_the_method": {"caveats": ["Its ground state is ferrimagnetic by opposed spins, unequal in size or number, on sites that are all alike in the starting structure."]}}, "run_times": {"this_calculation": ["Our DFT code, r²SCAN+D4 relaxation in a fixed cell for the elastic constants, 7 runs (80 atoms, 72 k-points, spin-polarised): from 8.7 min to 30 min (both of those: 5 steps) on 16 vCPUs, summing to 1.9 h.", "Our DFT code, r²SCAN+D4 single point for the elastic constants (80 atoms, 72 k-points, spin-polarised): 1.9 min on 16 vCPUs (AMD EPYC).", "dftd4, D4 dispersion coefficients under strain (80 atoms): 4 s on 4 vCPUs (AMD EPYC).", "Together these used 31 vCPU-hours."]}}